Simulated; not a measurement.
{"what": "the Mg 2p, As 3d and O 1s XPS lines at a defect", "defect": "a dangling bond on Ga, backed by two As and one O", "passivant": "Mg in place of the Ga", "place": "0.7 Å into the GaAs from interface 1, the upper cation-terminated (001) face of GaAs under Al₂O₃", "stack": "Al₂O₃ on Ga-terminated GaAs(001)", "model": "The clean cell has 257 atoms and is 11.3 × 11.3 Å in the plane. It repeats 18 Å of GaAs and 13 Å of amorphous Al₂O₃, with no vacuum. The cell is a periodic stack of 18 Å of GaAs(001), at its own r²SCAN lattice in the plane, and 13 Å of amorphous Al₂O₃, of about 3.2 g/cm³. The channel's two faces have 31 Ga–O and 2 Ga–H bonds. The film has just enough oxygen to close every shell. The learned potentials NEP89 and PET-MAD melted the film and cooled it over about 140 ps, with restraints that kept the faces' chosen bonds, the layers and a small dipole, and kept it from crystallising. It was chosen from several such quenches for a clean gap and a weak field in the channel, in r²SCAN. r²SCAN made and undid 24 defects in it, to let it settle, and relaxed its atoms and its period. A real interface has many local structures, and this is only one model.", "method": "XPS binding energies by ΔSCF in VASP 6.6.1, with plane waves to 420 eV and PAW potentials, in the screened hybrid HSE06, the meta-GGA r²SCAN and the GGA PBEsol, each self-consistent. A binding energy is the total energy with one core electron taken from one atom, less the ground state's, with the atoms held. The valence electrons relax about the hole. The hole is spherical and has no spin, and the other core electrons are frozen, so there are no multiplets, spin–orbit splittings, satellites or widths. The structures were relaxed beforehand in our DFT code's HSE06. The runs have the one k-point (¼, ¼, ¼). The electron leaves the cell, and the hole's periodic images are removed by this study's own solution of Komsa and Pasquarello's model, with the layers' calculated optical permittivities. That leaves a lone hole at its nearest interface, with the thick layer on each side going on for ever, and with any layer of under 8.5 Å between them as it is. No layer has free carriers. The defect has the lowest form that a search found near its site, from starts that were built by rule or proposed by learned potentials. It's named as it was built, and its bonds show what it became. Only a few of the added and near atoms have a hole. Most near ones were picked for a bond to an added atom or for the largest change of their potential in our DFT code, so they aren't typical. Each charge has the spin that a search for lower electronic states found in our DFT code, and keeps it with the hole. Of the charges that stayed at the defect, those given are up to three that HSE06 has lowest as the Fermi level crosses the gap of GaAs, with the one at its top, and the neutral one of a bare O vacancy. None under −4 was tried, and those over +4 only for some impurities and added protons. The defect's own images are removed by that model too, with static permittivities, and its cell is lined up with the clean stack at the far atoms. The PAW files are Al_GW, As_GW, Ga_d, H, Mg_GW and O. VASP's warning from BRMIX comes once, as a charged cell's run starts from neutral atoms' densities, and is harmless there. Where mixing didn't settle, a run went on by direct minimisation, and any error from FEXCP is that first try's.", "known_errors": "Against measurements, this study's HSE06 values (r²SCAN's at metals) were off on average by 0.32 eV (28.4%) in 55 shifts of atoms at interfaces or defects (with the right sign in 50 of the 51 of 0.3 eV or more), 0.33 eV (12.1%) in 16 shifts between layers (with the right sign in 16 of the 16 of 0.3 eV or more) and 0.42 eV (42% of a typical shift of 1 eV) in 38 lines counted from another element's or from a metal's Fermi level. Our marks are 25% with nine right signs in ten for each of the first two groups, and 0.5 eV for the third. By those, the first misses. Without GeO₂'s values, whose miss led us to change Ge's PAW file, the first group was 0.29 eV (26.6%) off, and the first misses. 49 more measured values have no calculated one. A measured peak's assignment to a bonding is itself often inferred, and some were measured on another shell, as Ga's and Ge's 3d. Of the shifts in the first two groups, As's 2 were 0.53 eV (54%) off; O's 12 were 0.50 eV (32.1%) off. As a test of the frozen core, HSE06's shifts between gas molecules were set against all-electron ΔSCF in PySCF: Mg 2p was, in one shift, 0.18 eV (11%) too large; As 3d was, in one shift, 0.16 eV (4%) too large; O 1s was, on average over 15 shifts, 0.02 eV (1%) off. In r²SCAN, a cell of twice the area moved six shifts in three clean stacks by up to 0.04 eV (4% of a shift of 1 eV), and a 4 × 4 mesh of k-points by up to 0.01. A shift between two layers includes this model's interface dipole. Its error can only be judged from the band offsets, which have the functional's own error too. In our DFT code's HSE06 its barrier for holes from GaAs into amorphous Al₂O₃, as a mean over its interfaces, is 0.04 eV (1%) under the median of 3 laboratories' measurements, which span 0.7 eV. Over this study's defects the size checks average 0.02, 0.03 and 0.07 eV at charges 0, ±1 and ±2 (about 9, 3 and 6% of the initial-state changes), though far-reaching forms have none. At ±3 and ±4, where few have one, the correction for the defect's images averages 0.4 eV (25%). No higher charge has one, so those are the least sure. ", "notes": ["With the defect in charge +2, the defect has rebonded, and left the site at which it was built; Mg258 lies 1.7 Å from the site of Ga103, on which it was put; 6 bonds beyond the defect's own atoms have formed or broken, so the changes include a rearrangement of the stack.", "With the defect in charge 0, the defect has rebonded, and left the site at which it was built; Mg258 lies 1.5 Å from the site of Ga103, on which it was put; 8 bonds beyond the defect's own atoms have formed or broken, so the changes include a rearrangement of the stack.", "No value is given where it wasn't run, as r²SCAN's hole had drawn electrons into an empty level. That is so in HSE06 for As92 in charge +2.", "No value is given where the hole pulls an empty level under the filled ones, and draws electrons into it, which sudden photoemission need not do. That is so in r²SCAN and PBEsol for As92 in charge +2."], "conventions": "A shift is positive where the binding energy is higher, and counts from a layer's mean line in the clean stack: As 3d from that of the GaAs and O 1s from that of the amorphous Al₂O₃. A mean line is that of the layer's regular inner atoms, with their mean initial state and the mean screening of up to three of them. A shift's initial-state part is that of the core's Kohn–Sham level in the ground state, and its final-state part is the rest, which comes from how the hole is screened. Each binding energy is calculated as a difference from the same line in a gas, and put on an absolute scale by the measured Mg 2p at 57.64 eV in Mg (as given in de Jesus Oliveira Araújo, J. Mol. Model., 32, 408, 2026) and O 1s at 539.9 eV in H₂O (as given in Huang, J. Chem. Theory Comput., 20, 7990, 2024). A shift uses no measured value. The valence edge of GaAs is its bulk's, at the layer's middle in the clean stack, in each functional's own bands, and a crystal's includes spin–orbit coupling. Its distance from this cell's last filled level is our DFT code's, with r²SCAN's for PBEsol. A measurement from the Fermi level is higher by that level's height over the edge. An IAO charge is an atom's charge in our DFT code's intrinsic atomic orbitals, in HSE06, without the hole. Atoms keep their numbers in the clean stack. A depth counts from the plane that divides two layers, which an interface's own atoms can lie on either side of. Interface 1 is the upper cation-terminated (001) face of GaAs under Al₂O₃. Interface 2 is the lower cation-terminated (001) face of GaAs under Al₂O₃. Added atoms follow the last. A change is an atom's binding energy with the defect, less its own in the clean stack. Places in Å count from the defect's centre, with z across the layers.", "mean_lines_of_the_clean_stack": [{"line": "As 3d", "layer": "GaAs", "inner_atoms": 32, "of_which_a_hole_counts_in_the_mean": 1, "shift_eV": "the zero", "As 3d binding energy from the valence edge of GaAs, less that of gaseous AsH₃ from the vacuum, eV": {"HSE06": -8.36, "r²SCAN": -8.23, "PBEsol": -7.91}, "standard_deviation_of_their_initial_state_shifts_in_PBEsol_eV": 0.04, "slope_of_the_layer's_initial_state_shifts_along_z_in_PBEsol_eV_per_nm": -0.04, "part of the line that is screening by the other layers, in the continuum model, eV": 0.03}, {"line": "O 1s", "layer": "amorphous Al₂O₃", "inner_atoms": 54, "of_which_a_hole_counts_in_the_mean": 3, "shift_eV": "the zero", "O 1s binding energy from the valence edge of GaAs, eV": {"HSE06": 531.19, "r²SCAN": 531.46, "PBEsol": 531.67}, "standard_deviation_of_their_initial_state_shifts_in_PBEsol_eV": 0.45, "slope_of_the_layer's_initial_state_shifts_along_z_in_PBEsol_eV_per_nm": 0.04, "part of the line that is screening by the other layers, in the continuum model, eV": -0.14}], "the_same_atoms_in_the_clean_stack": [{"atom": "As92", "place": "1.9 Å into the GaAs from interface 1", "bonds_angstrom": {"Ga103": 2.414, "Ga84": 2.415, "Ga87": 2.467, "Ga100": 2.642}, "iao_charge": -0.12, "As 3d shift, eV": {"HSE06": -0.38, "r²SCAN": -0.38, "PBEsol": -0.36}, "parts_of_PBEsol's_shift_eV": {"initial_state": -0.4, "final_state": 0.04}}, {"atom": "O112", "place": "0.8 Å into the amorphous Al₂O₃ from interface 1", "bonds_angstrom": {"Al201": 1.796, "Al137": 1.913, "Ga100": 1.933}, "bond_angles_degrees": [96, 98, 162], "iao_charge": -0.86, "O 1s shift, eV": {"HSE06": -1.66, "r²SCAN": -1.69, "PBEsol": -1.61}, "parts_of_PBEsol's_shift_eV": {"initial_state": -0.69, "final_state": -0.92}}], "with_the_defect": [{"charge": "+2", "net_spin_moment_mu_B": 0, "Fermi levels at which our DFT code's HSE06 has it lowest of the charges that stayed at the defect, in eV over the valence edge of GaAs where that layer comes nearest, in a gap of 1.25 eV": [0.0, 0.07], "place": "0.2 Å into the amorphous Al₂O₃ from interface 1", "new_bonds_angstrom": {"As92–As93": 2.53, "As92–Mg258": 2.48, "O106–Mg258": 1.97, "O112–Mg258": 1.94, "Al137–O227": 1.89, "O211–Mg258": 2.02}, "broken_bonds_angstrom": {"As92–Ga100": 4.31, "O112–Al137": 3.12, "Al137–O211": 2.48, "Al201–O251": 2.75}, "atoms_with_a_hole": [{"atom": "Mg258", "which": "added", "place": "0.2 Å into the amorphous Al₂O₃ from interface 1", "bonds_angstrom": {"O112": 1.937, "O106": 1.966, "O211": 2.022, "As92": 2.476}, "iao_charge": 1.61, "Mg 2p binding energy from the valence edge of GaAs, eV": {"HSE06": 49.83, "r²SCAN": 49.95, "PBEsol": 49.81}}, {"atom": "As92", "which": "bonded to the added Mg", "place": "2.2 Å into the GaAs from interface 1", "bonds_angstrom": {"Mg258": 2.476, "Ga84": 2.484, "As93": 2.534, "Ga87": 2.542}, "iao_charge": -0.33}, {"atom": "O112", "which": "bonded to the added Mg", "place": "0.3 Å into the amorphous Al₂O₃ from interface 1", "bonds_angstrom": {"Ga100": 1.81, "Al201": 1.833, "Mg258": 1.937}, "bond_angles_degrees": [95, 125, 134], "iao_charge": -1.0, "O 1s shift, eV": {"HSE06": -0.68, "r²SCAN": -0.75, "PBEsol": -0.78}, "parts_of_PBEsol's_shift_eV": {"initial_state": 0.02, "final_state": -0.8}, "change_eV": {"HSE06": 0.98, "r²SCAN": 0.94, "PBEsol": 0.83}, "parts_of_PBEsol's_change_eV": {"initial_state": 0.7, "final_state": 0.13}}], "near_atoms_angstrom": {"Mg258": [0.0, 0.0, 0.0], "O112": [-0.97, 1.68, 0.1], "O106": [1.73, 0.88, 0.28], "O211": [0.08, -0.98, 1.77], "As92": [0.13, -0.44, -2.43], "Al137": [1.44, 1.09, 2.0], "O227": [-0.31, 1.44, 2.64], "Al150": [-1.15, -0.26, 2.88], "Al201": [-0.81, 2.91, 1.44], "Ga100": [-2.63, 2.19, -0.42], "Al181": [-0.31, -2.87, 2.04], "O135": [-2.77, -0.2, 2.21], "O110": [-1.84, -2.94, 0.93], "Ga104": [3.3, 1.36, -0.56], "O179": [2.74, 0.06, 2.58], "As93": [1.93, -2.21, -2.65], "Ga87": [1.03, 1.66, -3.55]}, "PBEsol's initial-state changes of the near atoms' lines, with no hole, eV": {"O112 1s": 0.7, "O106 1s": -0.06, "O211 1s": 0.62, "As92 3d": 0.85, "Al137 2p": 0.24, "O227 1s": 2.07, "Al150 2p": 0.95, "Al201 2p": 1.35, "Ga100 2p": 0.29, "Al181 2p": 0.33, "O135 1s": 0.72, "O110 1s": 0.55, "Ga104 2p": 0.34, "O179 1s": 1.06, "As93 3d": 0.93, "Ga87 2p": 0.43}}, {"charge": "0", "net_spin_moment_mu_B": 0, "Fermi levels at which our DFT code's HSE06 has it lowest of the charges that stayed at the defect, in eV over the valence edge of GaAs where that layer comes nearest, in a gap of 1.25 eV": [0.07, 1.25], "place": "at interface 1", "new_bonds_angstrom": {"As92–Mg258": 2.5, "O106–Mg258": 1.95, "O112–Mg258": 1.99, "Al172–O222": 2.11, "O211–Mg258": 2.08, "O234–Al246": 2.14}, "broken_bonds_angstrom": {"Ga100–O222": 3.0, "O112–Al137": 3.15, "Al141–O214": 2.36, "Al181–O211": 2.87, "Al192–O255": 2.72, "Al201–O251": 2.89}, "atoms_with_a_hole": [{"atom": "Mg258", "which": "added", "place": "at interface 1", "bonds_angstrom": {"O106": 1.953, "O112": 1.992, "O211": 2.082, "As92": 2.499}, "iao_charge": 1.61, "Mg 2p binding energy from the valence edge of GaAs, eV": {"HSE06": 49.48, "r²SCAN": 49.65, "PBEsol": 49.58}}, {"atom": "As92", "which": "bonded to the added Mg", "place": "2.2 Å into the GaAs from interface 1", "bonds_angstrom": {"Ga84": 2.368, "Ga100": 2.41, "Ga87": 2.455, "Mg258": 2.499}, "iao_charge": -0.47, "As 3d shift, eV": {"HSE06": -0.67, "r²SCAN": -0.68, "PBEsol": -0.62}, "parts_of_PBEsol's_shift_eV": {"initial_state": -0.77, "final_state": 0.15}, "change_eV": {"HSE06": -0.29, "r²SCAN": -0.3, "PBEsol": -0.26}, "parts_of_PBEsol's_change_eV": {"initial_state": -0.37, "final_state": 0.11}}, {"atom": "O112", "which": "bonded to the added Mg", "place": "0.5 Å into the amorphous Al₂O₃ from interface 1", "bonds_angstrom": {"Al201": 1.764, "Ga100": 1.848, "Mg258": 1.992}, "bond_angles_degrees": [104, 119, 137], "iao_charge": -1.0, "O 1s shift, eV": {"HSE06": -1.74, "r²SCAN": -1.74, "PBEsol": -1.66}, "parts_of_PBEsol's_shift_eV": {"initial_state": -0.77, "final_state": -0.89}, "change_eV": {"HSE06": -0.08, "r²SCAN": -0.05, "PBEsol": -0.05}, "parts_of_PBEsol's_change_eV": {"initial_state": -0.08, "final_state": 0.03}}], "near_atoms_angstrom": {"Mg258": [0.0, 0.0, 0.0], "O106": [1.74, 0.83, 0.32], "O112": [-1.23, 1.5, 0.44], "O211": [0.13, -0.5, 2.02], "As92": [-1.04, 0.13, -2.27], "Al137": [1.39, 0.8, 2.04], "Ga100": [-2.51, 1.45, -0.89], "Al150": [-1.35, -0.33, 3.04], "As93": [1.64, -2.33, -1.96], "Al201": [-1.44, 2.65, 1.76], "Ga104": [3.33, 1.34, -0.45], "O227": [-1.17, 1.46, 3.15], "Ga87": [0.5, 1.7, -3.36], "O179": [2.76, -0.13, 2.61], "O251": [1.25, 2.38, 2.77], "O135": [-3.03, -0.5, 2.43], "O110": [-2.11, -3.14, 1.19]}, "PBEsol's initial-state changes of the near atoms' lines, with no hole, eV": {"O106 1s": -0.61, "O112 1s": -0.08, "O211 1s": 0.12, "As92 3d": -0.37, "Al137 2p": -0.63, "Ga100 2p": -0.28, "Al150 2p": 0.46, "As93 3d": -0.38, "Al201 2p": 0.33, "Ga104 2p": -0.3, "O227 1s": 0.24, "Ga87 2p": -0.06, "O179 1s": 0.46, "O251 1s": 0.17, "O135 1s": 0.5, "O110 1s": 0.6}}], "agreement_of_the_functionals_on_the_changes": {"margin": 0.1, "all methods": {"on_each_atom's_sign": {"agree": 2, "disagree": 0, "too_close_to_tell": 1}, "on_each_pair's_order": {"agree": 3, "disagree": 0}}, "r²SCAN against HSE06": {"on_each_atom's_sign": {"agree": 2, "disagree": 0, "too_close_to_tell": 1}, "on_each_pair's_order": {"agree": 3, "disagree": 0}, "mean_difference": -0.00667, "mean_absolute_difference_as_percent_of_the_mean_size": 5.9, "mean_absolute_difference_in_changes_between_atoms_as_percent_of_their_mean_size": 5.5}, "PBEsol against HSE06": {"on_each_atom's_sign": {"agree": 2, "disagree": 0, "too_close_to_tell": 1}, "on_each_pair's_order": {"agree": 3, "disagree": 0}, "mean_difference": -0.03, "mean_absolute_difference_as_percent_of_the_mean_size": 15.6, "mean_absolute_difference_in_changes_between_atoms_as_percent_of_their_mean_size": 14.2}}, "median minutes for one hole on 32 CPUs, with each functional starting from the last one's orbitals": {"PBEsol": 4.9, "r²SCAN": 6.5, "HSE06": 42.6}, "run_times": ["single points of the ground state in VASP, in PBEsol, then r²SCAN, then HSE06, 3 runs (256 to 257 atoms): 3,367 to 5,069 s each on 32 vCPUs (AMD EPYC).", "single points with a core hole in VASP, in PBEsol, then r²SCAN, then HSE06, 11 runs (256 to 257 atoms): 2,379 to 4,689 s each on 32 vCPUs (AMD EPYC, Intel Xeon).", "single points with a core hole in VASP, in PBEsol, then r²SCAN (256 atoms): 508 s on 32 vCPUs (AMD EPYC)."]}